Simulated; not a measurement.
{"formula": "Mg3PdGa12", "space_group": "P4/mmm", "property": "plasma frequency and Fermi velocity", "method": {"name": "r²SCAN", "program": "The DFT code and BoltzTraP2 26.3.1", "known_error": "In our tests on 28 metals, its plasma frequencies missed the measured ones by 13% in the median and were mostly too high, most of all in the magnets Fe and FeSn, at 1.7 and 2.6 times the measured."}, "notes": ["BoltzTraP2 interpolated the bands from 3174 irreducible k-points. The sums over the Fermi surface are at 300 K, without spin–orbit coupling. The plasma frequency is Drude's, unscreened. All electrons are taken to have one mean free path λ, which isn't calculated. Correlations that make electrons heavier are left out."], "values": {"plasma_frequency_eV": 7.85, "rms_fermi_velocity_1e5_m_per_s": 10.8, "resistivity_times_mean_free_path_1e-16_ohm_m2": 9.06, "lowest_plasma_frequency_eV": 7.11, "highest_plasma_frequency_eV": 8.2, "resistivity_times_mean_free_path_along_best_axis_1e-16_ohm_m2": 8.46, "resistivity_times_mean_free_path_along_worst_axis_1e-16_ohm_m2": 10.5}, "structure": {"cell": {"a": 4.109, "c": 16.421}, "sites": [["Mg", "1a", 0, 0, 0], ["Mg", "2g", 0, 0, 0.2556], ["Pd", "1b", 0, 0, 0.5], ["Ga", "1c", 0.5, 0.5, 0], ["Ga", "1d", 0.5, 0.5, 0.5], ["Ga", "2h", 0.5, 0.5, 0.2565], ["Ga", "4i", 0, 0.5, 0.1275], ["Ga", "4i", 0, 0.5, 0.3857]], "relaxed_in": "r²SCAN", "starting_structure": "a calculated one from the Alexandria database"}, "ground_state": {"method": "r²SCAN", "program": "dft", "energy_above_hull_meV_per_atom": 113, "magnetic_order": "none"}, "notes_on_the_results": {"notes": ["The plasma frequency is 8.20 eV in the ab plane and 7.11 along c, with a root mean square of 7.85. On their own k-mesh, these sums have 0.35 states per eV and atom at the Fermi level.", "The resistivity times λ is 8.46 × 10⁻¹⁶ Ω m² in the ab plane and 10.5 along c, with a harmonic mean of 9.06."]}, "run_times": {"this_property": ["r²SCAN single point with band energies, 13 runs (16 atoms, 196 k-points): from 16 s (bands at 40 k-points) to 1.9 min (bands at 1,224 k-points) on 16 vCPUs, summing to 12 min.", "BoltzTraP2, band interpolation and Boltzmann transport, 5 runs (16 atoms): from 9 s (13 bands, 40 irreducible k-points) to 29 s (12 bands, 1,224 irreducible k-points) on 4 vCPUs (AMD EPYC), summing to 96 s.", "BoltzTraP2, band interpolation and Boltzmann transport (16 atoms, 12 bands, 3,174 irreducible k-points): 65 s on 32 vCPUs (AMD EPYC).", "Together these used 4.0 vCPU-hours."]}}